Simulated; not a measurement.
{"formula": "CdGeAsP", "space_group": "Cc", "property": "point defect", "of": {"defect": "Ni on Ge's site"}, "method": {"name": "HSE06 supercell at one k-point, with the atoms held where r²SCAN left them after a search in PBEsol, and corrected for its size", "program": "VASP 6.6.1, with our DFT code for the band gap and the permittivities, and pydefect 0.10.1 for the correction", "known_error": "Twelve levels of V to Ni in five semiconductors, none an oxide or halide, lay 0.2 eV too near the valence band on average and up to 0.75."}, "notes": ["Charges from +4 to −4 were calculated, in a supercell of 48 atoms whose images lie 10.8 Å apart. There, at one mean-value k-point, away from Γ, VASP relaxed 42 defect structures with PBEsol, and then, with r²SCAN, the best at each charge that the defect held. A relaxation stops, often at its first step in the second functional, once it is predicted to gain under 4 meV more in the first or 8 meV in the second, and that gain is counted. One that runs out of steps may have up to 50 meV left. The size correction (after Kumagai and Oba) uses a static permittivity of 14.8 to 14.9 by axis.", "VASP then ran HSE06 on six of the defect's structures and on the perfect cell, with the atoms held. Those are the states that were stable in r²SCAN or might become so, and the hybrid hasn't tested any other charge. The valence-band top is the perfect cell's highest level, moved by r²SCAN's step from its k-point to the true top, and the gap of 1.0 eV is HSE06's by our DFT code.", "Where Ni has a partly filled d or f shell, its levels are less sure, since its structures and spins are r²SCAN's, and a hybrid too can misplace such a shell.", "Only the nearest neighbours are listed, so longer bonds may be left out."], "caution": "Some of these results are doubtful; see the notes after them.", "values": {"host_band_gap_eV": 1.03, "stable_charges": [0, -1, -2], "transition_levels": [{"charges": "0/-1", "above_valence_band_eV": null, "below_conduction_band_eV": null}, {"charges": "-1/-2", "above_valence_band_eV": 0.58, "below_conduction_band_eV": 0.45}]}, "structure": {"cell": {"a": 8.302, "b": 8.304, "c": 6.871, "beta": 126.49}, "sites": [["Cd", "4a", 0, 0.1343, 0], ["Ge", "4a", 0.0128, 0.3795, 0.5005], ["As", "4a", 0.1481, 0.1378, 0.7493], ["P", "4a", 0.1182, 0.3931, 0.2513]], "relaxed_in": "r²SCAN", "starting_structure": "a calculated one from the Open Quantum Materials Database"}, "ground_state": {"method": "r²SCAN", "program": "our DFT code", "energy_above_hull_meV_per_atom": 3, "magnetic_order": "none"}, "notes_on_the_results": {"notes": ["A carrier is widely spread in the hybrid. In so small a cell its exchange with itself and the size correction then make its level too deep, so that isn't settled. In our tests such acceptors came out 0.15 to 0.35 eV deeper than measured.", "As the Fermi level rises through the gap, the defect's charge goes from 0 to −1, then −2. (0/−1) isn't settled, and came out 0.12 eV above the valence-band top and 0.91 eV below the conduction-band bottom. (−1/−2) lies 0.58 eV above the valence-band top and 0.45 eV below the conduction-band bottom. No positive state was found to be stable in the gap (though the crossing (+1/0) lies only 0.29 eV inside the valence band).", "Counting from the valence-band top, the study from r²SCAN's energies, in the same gap, has (0/−1) at 0.09 eV; (−1/−2) at 0.79 eV.", "At a charge of −2, with two unpaired electrons and 79% of the atoms' spin on one Ni, it has 2 P at 2.23 Å and 2 As at 2.34 Å, where Ge had 2 P at 2.35 Å and 2 As at 2.44 Å. At a charge of −1, with three unpaired electrons and 60% of the atoms' spin on one Ni, it has 2 P at 2.21 Å and 2 As at 2.33 Å, where Ge had 2 P at 2.35 Å and 2 As at 2.44 Å. At a charge of 0, with two unpaired electrons and 68% of the atoms' spin on one Ni, it has 2 P at 2.19 Å and 2 As at 2.31 Å, where Ge had 2 P at 2.35 Å and 2 As at 2.44 Å.", "At a charge of 0 a carrier has a wide orbital, which in so small a cell gains up to 0.11 eV too much by exchange with itself, so it may be bound that much less.", "The remaining notes are on the crystal's structure and ground state.", "At its size, the gap in r²SCAN is typically 20 to 40% too narrow, by our tests, and can be under half the real one."]}, "run_times": {"this_property": ["Our DFT code, r²SCAN single point (8 atoms, 60 k-points): 8 s on 4 vCPUs (AMD EPYC).", "Our DFT code, HSE06 single point with band energies (8 atoms, 75 k-points, bands at 3 k-points): 78 s on 16 vCPUs (AMD EPYC).", "Our DFT code, r²SCAN single point with band energies (8 atoms, 5×5×5 k-mesh, bands at 4 k-points): 14 s on 4 vCPUs (AMD EPYC).", "Our DFT code, r²SCAN DFPT Γ-point phonons, permittivity and Born charges with their ground state (8 atoms, 200 k-points, further k-points of its own for the field's response): 4.7 min on 16 vCPUs (AMD EPYC).", "pydefect, finite-size charge corrections, 55 runs: 2 to 3 s each on 4 vCPUs, summing to 2.0 min.", "Its runs, timed or not, include those on the perfect crystal, and the semilocal search for the defect's structures."]}}